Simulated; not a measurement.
{"material": "amorphous SiO₂/largely crystalline HfO₂ with an oxide layer of 75% Ag and 25% Be", "family": "dipole layers between amorphous silica and largely crystalline hafnia", "design": {"dopant": "Be", "codopant": "Ag", "share": 75}, "added_cations_1e14_per_cm2": {"Ag": 5.44, "Be": 1.81}, "method": "Learned potentials made this structure. NEP89 quenched the two films, and PET-MAD relaxed them, and then, with every mass set to 25 u, melted the middle of the stack at 5000 K, held it at 3200 K for 4.5 ps, cooled it to 1400 K in 9 ps and then to 100 K, and relaxed it. r²SCAN at 500 eV (PAW, Γ point, dipole correction) then relaxed it for up to 12 steps, towards 0.12 eV/Å. Atoms tagged 0 stayed where the potentials put them, and those tagged 2 moved as one body. The undoped stacks' and crystalline oxides' values were calculated beforehand in the DFT code, with the same PAW files. A threshold shift is the vacuum step of a blank, which is the same stack with a layer of HfO₂, less this stack's.", "check_against_measurements": "This method missed its check: for six elements, differences between mean shifts were 0.32 V off, where 0.25 was allowed and predicting no change gives 0.44. That supports a large change's direction, and not its size. The other quantities are unchecked. No measured shift was compared for Ag. No measured shift was compared for Be.", "limits": "There is no silicon channel, gate metal or fixed charge, and the layer was put at the interface by hand. The potentials have no explicit long-range electrostatics. PET-MAD's energies favour large dipoles more than r²SCAN's do, so it probably exaggerates differences between layers. The slab's free faces can set its gap. The melt's height is fixed by an assumed volume for each oxide, which the added thickness mostly repeats.", "note": "This is one small glass. Its step scatters from glass to glass by 0.6 to 1.2 V, depending on the layer, so only the mean of many is a prediction. A state's shares are as the DFT code divides it among the atoms, and another division would give other shares.", "zero_of_the_shifts": "The blank only adds HfO₂ to HfO₂, which should shift nothing, yet its vacuum step lies 0.26 ± 0.05 V from that of the stack with no layer, for an unknown cause. So the zero of these shifts is unsure by about that much, and those from the blank were mostly more negative than the measured ones.", "threshold_shift_of_all_cells_V": {"mean": -0.872, "standard_error": 0.078, "cells": 122, "mean_from_the_stack_with_no_layer": -0.612}, "r2SCAN": {"vacuum_step_hafnia_less_silica_eV": -1.421, "slab_gap_eV": 2.153, "highest_filled_state_shares": {"O": 0.39, "Si": 0.01, "Hf": 0.01, "Be": 0.0, "Ag": 0.59}, "lowest_empty_state_shares": {"O": 0.42, "Si": 0.02, "Hf": 0.06, "Be": 0.01, "Ag": 0.48}, "threshold_shift_V": -0.149, "largest_force_left_eV_per_angstrom": 0.1, "dopants": {"Ag": {"effective_coordination_number": 2.23, "oxygen_bond_angstrom": 2.153, "share_of_its_oxygens_on_Si": 0.14, "share_of_its_oxygens_on_Hf": 0.71}, "Be": {"effective_coordination_number": 2.97, "oxygen_bond_angstrom": 1.556, "share_of_its_oxygens_on_Si": 0.17, "share_of_its_oxygens_on_Hf": 0.83}}, "Si_O_Si_bridges": 47, "oxygens_on_one_Si": 2, "O_O_bonds": 0}, "structure_from_the_learned_potentials": {"cell_angstrom": [10.5, 10.5, 28.0], "elements": "O Si Si O O Si Si O O Si O O O O O O Si Si O O O O O Si O O O O O Si O O Si Si Si O O O O O Si O Si O O Si O Si O O O O O O Si Si Si O Si O Si O O O O O Si Si Si O O O O O O O Hf O O Hf Hf O Hf O Hf O O Hf O O O Hf O O Hf O Hf O O Hf O O O O Hf O O O Hf Hf O O O Hf O Hf O Hf O O O Hf O Hf O Hf O O O Hf O O Hf O O Hf O Hf O O O Hf O O Be O O O Be Ag Ag O Ag Ag O Ag Ag", "tags": "0111011010010010000011001111000001011000110100110100011000110100110110001221211212112121121222211112112222122112222121112112211212111221221121221111111111111", "positions_angstrom": [[3.617, 1.126, 7.196], [0.22, 1.071, 11.364], [7.94, 0.785, 11.681], [7.993, 0.829, 10.056], [2.63, 7.328, 5.37], [7.088, 5.79, 11.463], [3.085, 1.487, 11.284], [6.095, 4.151, 5.607], [7.357, 7.035, 12.501], [1.507, 3.139, 5.992], [9.418, 0.23, 5.823], [2.176, 8.521, 9.782], [2.141, 4.634, 5.753], [0.182, 6.115, 5.815], [6.072, 2.896, 9.98], [10.441, 2.784, 5.66], [6.279, 2.517, 5.797], [1.749, 6.162, 6.146], [7.219, 9.412, 6.675], [8.988, 1.961, 7.746], [3.292, 10.395, 11.597], [9.371, 1.426, 12.208], [2.459, 2.173, 5.096], [8.832, 9.543, 6.776], [7.928, 6.269, 15.544], [4.432, 8.204, 11.004], [10.148, 7.51, 10.65], [1.866, 8.18, 12.228], [9.32, 8.074, 6.38], [2.61, 7.685, 8.465], [4.846, 8.746, 6.136], [6.202, 2.205, 7.396], [6.778, 5.261, 6.597], [8.028, 8.427, 13.082], [9.443, 6.507, 6.751], [0.004, 1.39, 9.795], [4.267, 2.472, 11.868], [1.699, 2.822, 7.587], [9.465, 6.393, 8.383], [7.808, 2.2, 5.345], [0.236, 8.407, 11.834], [6.002, 6.277, 10.378], [3.26, 8.761, 5.913], [0.511, 5.015, 10.132], [5.09, 1.649, 5.08], [9.194, 1.832, 6.122], [2.943, 1.63, 9.696], [2.954, 8.856, 11.168], [9.324, 9.931, 8.275], [8.462, 5.461, 10.703], [3.969, 6.852, 8.779], [2.619, 8.9, 7.391], [6.53, 4.688, 8.097], [0.337, 9.969, 11.447], [5.846, 2.941, 11.569], [3.077, 2.262, 8.223], [6.088, 8.315, 7.042], [6.265, 6.781, 6.552], [9.822, 6.034, 9.937], [1.588, 1.787, 11.939], [3.602, 1.123, 5.565], [6.375, 4.408, 12.099], [8.343, 5.433, 6.252], [1.749, 6.509, 7.753], [7.725, 9.75, 12.158], [9.691, 8.26, 13.09], [5.746, 3.326, 8.474], [9.195, 0.907, 8.955], [5.14, 7.44, 9.732], [5.972, 8.356, 8.675], [3.092, 10.142, 5.063], [4.138, 3.494, 8.323], [6.629, 4.144, 17.308], [0.292, 7.854, 20.914], [0.34, 9.605, 22.869], [7.465, 8.724, 14.555], [1.706, 9.604, 21.394], [6.865, 7.938, 17.149], [6.654, 6.083, 19.14], [6.955, 2.597, 21.412], [0.0, 7.894, 18.829], [5.544, 0.852, 20.924], [7.98, 2.54, 17.758], [3.957, 0.667, 17.199], [9.547, 4.348, 22.504], [3.869, 7.808, 17.216], [8.399, 9.601, 22.934], [0.084, 4.327, 18.78], [9.405, 2.596, 19.179], [8.066, 4.347, 21.126], [9.362, 9.624, 19.13], [6.955, 6.098, 21.412], [3.142, 9.602, 22.928], [8.401, 6.101, 22.934], [1.706, 2.603, 21.391], [9.181, 0.925, 17.26], [5.328, 7.849, 18.743], [1.443, 4.371, 17.304], [9.579, 8.545, 16.847], [6.958, 9.599, 21.408], [1.434, 9.562, 19.165], [6.704, 9.596, 19.194], [5.585, 2.597, 22.884], [5.54, 4.346, 20.926], [1.705, 6.104, 21.394], [2.821, 7.854, 21.11], [3.924, 4.478, 17.256], [8.07, 7.849, 21.12], [9.545, 7.85, 22.504], [5.248, 4.334, 18.813], [4.152, 6.139, 19.147], [5.541, 7.842, 20.925], [8.4, 2.597, 22.937], [9.547, 0.85, 22.503], [5.586, 6.095, 22.885], [2.703, 9.626, 17.519], [0.29, 4.352, 20.912], [5.273, 0.779, 18.794], [1.297, 7.613, 17.284], [6.675, 0.876, 17.218], [0.342, 2.603, 22.87], [2.744, 2.624, 17.41], [6.673, 2.537, 19.303], [4.288, 4.351, 22.506], [5.585, 9.599, 22.875], [2.731, 6.076, 17.716], [9.408, 6.201, 18.722], [2.824, 0.851, 21.108], [1.425, 2.651, 19.239], [4.288, 7.85, 22.506], [1.41, 6.087, 19.294], [9.153, 4.156, 17.232], [0.098, 0.907, 18.815], [2.82, 4.356, 21.11], [0.341, 6.101, 22.87], [8.055, 9.726, 17.599], [0.294, 0.857, 20.912], [4.29, 0.85, 22.504], [1.47, 0.94, 17.368], [4.182, 9.532, 19.068], [8.072, 0.849, 21.117], [7.873, 5.765, 17.444], [3.143, 2.602, 22.921], [3.143, 6.104, 22.925], [7.335, 7.666, 15.612], [4.17, 2.551, 18.902], [6.747, 1.75, 12.234], [1.315, 5.742, 14.053], [0.497, 8.52, 16.234], [1.023, 5.146, 12.106], [2.302, 4.062, 14.553], [3.18, 2.439, 15.409], [5.278, 1.695, 15.48], [2.225, 7.568, 14.584], [1.65, 9.391, 15.651], [9.867, 5.916, 14.763], [2.02, 0.77, 14.551]]}, "structure_after_r2SCAN": {"cell_angstrom": [10.5, 10.5, 28.0], "elements": "O Si Si O O Si Si O O Si O O O O O O Si Si O O O O O Si O O O O O Si O O Si Si Si O O O O O Si O Si O O Si O Si O O O O O O Si Si Si O Si O Si O O O O O Si Si Si O O O O O O O Hf O O Hf Hf O Hf O Hf O O Hf O O O Hf O O Hf O Hf O O Hf O O O O Hf O O O Hf Hf O O O Hf O Hf O Hf O O O Hf O Hf O Hf O O O Hf O O Hf O O Hf O Hf O O O Hf O O Be O O O Be Ag Ag O Ag Ag O Ag Ag", "tags": "0111011010010010000011001111000001011000110100110100011000110100110110001221211212112121121222211112112222122112222121112112211212111221221121221111111111111", "positions_angstrom": [[3.617, 1.126, 7.196], [0.26, 0.962, 11.347], [7.996, 0.668, 11.752], [8.028, 0.692, 10.121], [2.63, 7.328, 5.37], [7.153, 5.719, 11.416], [3.13, 1.437, 11.257], [6.095, 4.151, 5.607], [7.433, 6.955, 12.459], [1.507, 3.139, 5.992], [9.418, 0.23, 5.823], [2.249, 8.535, 9.791], [2.141, 4.634, 5.753], [0.182, 6.115, 5.815], [6.127, 2.844, 9.955], [10.441, 2.784, 5.66], [6.279, 2.517, 5.797], [1.749, 6.162, 6.146], [7.219, 9.412, 6.675], [8.988, 1.961, 7.746], [3.403, 10.357, 11.578], [9.438, 1.291, 12.248], [2.459, 2.173, 5.096], [8.832, 9.543, 6.776], [8.69, 5.551, 15.296], [4.508, 8.134, 11.018], [10.386, 7.305, 10.613], [1.979, 8.147, 12.235], [9.32, 8.074, 6.38], [2.61, 7.685, 8.465], [4.846, 8.746, 6.136], [6.202, 2.205, 7.396], [6.778, 5.261, 6.597], [8.213, 8.241, 13.129], [9.443, 6.507, 6.751], [-0.003, 1.368, 9.805], [4.326, 2.417, 11.814], [1.699, 2.822, 7.587], [9.465, 6.393, 8.383], [7.808, 2.2, 5.345], [0.376, 8.294, 11.763], [6.07, 6.235, 10.334], [3.26, 8.761, 5.913], [0.491, 4.781, 9.863], [5.09, 1.649, 5.08], [9.194, 1.832, 6.122], [2.964, 1.587, 9.674], [3.051, 8.819, 11.172], [9.324, 9.931, 8.275], [8.533, 5.388, 10.676], [3.969, 6.852, 8.779], [2.619, 8.9, 7.391], [6.53, 4.688, 8.097], [0.363, 9.853, 11.342], [5.912, 2.87, 11.546], [3.077, 2.262, 8.223], [6.088, 8.315, 7.042], [6.265, 6.781, 6.552], [9.888, 5.903, 9.873], [1.629, 1.675, 11.9], [3.602, 1.123, 5.565], [6.436, 4.346, 12.057], [8.343, 5.433, 6.252], [1.749, 6.509, 7.753], [7.778, 9.678, 12.41], [9.844, 8.1, 13.0], [5.746, 3.326, 8.474], [9.188, 0.895, 8.968], [5.176, 7.394, 9.717], [5.972, 8.356, 8.675], [3.092, 10.142, 5.063], [4.138, 3.494, 8.323], [7.495, 3.295, 17.087], [1.151, 6.965, 20.717], [1.199, 8.716, 22.672], [7.898, 8.211, 14.71], [2.565, 8.715, 21.197], [7.704, 7.031, 17.051], [7.537, 5.176, 18.948], [7.814, 1.708, 21.215], [0.853, 7.03, 18.637], [6.403, -0.037, 20.727], [8.849, 1.684, 17.546], [4.833, -0.216, 16.989], [10.406, 3.459, 22.307], [4.741, 6.916, 17.048], [9.258, 8.712, 22.737], [0.934, 3.469, 18.568], [10.27, 1.732, 18.962], [8.925, 3.458, 20.928], [10.213, 8.751, 18.933], [7.814, 5.209, 21.215], [4.001, 8.713, 22.731], [9.26, 5.212, 22.737], [2.565, 1.714, 21.194], [10.047, 0.056, 17.067], [6.181, 6.968, 18.572], [2.304, 3.5, 17.12], [10.443, 7.685, 16.647], [7.817, 8.71, 21.21], [2.3, 8.672, 18.969], [7.568, 8.735, 19.007], [6.444, 1.708, 22.687], [6.398, 3.458, 20.729], [2.564, 5.215, 21.196], [3.68, 6.965, 20.913], [4.786, 3.594, 17.087], [8.928, 6.96, 20.923], [10.404, 6.961, 22.307], [6.131, 3.452, 18.61], [5.022, 5.251, 18.972], [6.4, 6.954, 20.728], [9.259, 1.708, 22.74], [10.406, -0.039, 22.306], [6.445, 5.206, 22.688], [3.585, 8.733, 17.32], [1.148, 3.463, 20.715], [6.146, -0.094, 18.588], [2.158, 6.72, 17.112], [7.539, 0.024, 17.033], [1.201, 1.714, 22.672], [3.61, 1.752, 17.23], [7.548, 1.677, 19.101], [5.147, 3.462, 22.309], [6.443, 8.71, 22.678], [3.603, 5.195, 17.544], [10.261, 5.341, 18.496], [3.682, -0.038, 20.911], [2.285, 1.765, 19.034], [5.147, 6.961, 22.309], [2.268, 5.198, 19.108], [10.01, 3.314, 17.014], [0.96, 0.026, 18.607], [3.678, 3.467, 20.913], [1.2, 5.212, 22.673], [8.907, 8.869, 17.389], [1.153, -0.032, 20.715], [5.148, -0.039, 22.307], [2.339, 0.035, 17.171], [5.04, 8.661, 18.871], [8.931, -0.04, 20.92], [8.725, 4.926, 17.202], [4.002, 1.713, 22.724], [4.002, 5.215, 22.728], [8.018, 6.908, 15.493], [5.045, 1.664, 18.708], [6.798, 1.672, 12.237], [1.991, 4.794, 13.623], [1.367, 7.607, 16.051], [1.314, 4.678, 11.706], [3.003, 3.188, 14.367], [3.982, 1.601, 15.237], [6.085, 0.733, 15.157], [2.66, 6.654, 14.229], [2.535, 8.448, 15.43], [10.563, 5.179, 14.386], [2.838, -0.103, 14.459]]}, "run_times": ["melt and quench of 2 cells with the learned potential PET-MAD, 64 runs (157 atoms): 2,013 to 5,368 s each on 4 vCPUs (AMD EPYC, Intel Xeon).", "r²SCAN relaxation, 124 runs (157 atoms): 107 to 749 s each on 16 vCPUs (AMD EPYC, Intel Xeon).", "HSE06 single point, 4 runs (157 atoms): 592 to 692 s each on 16 vCPUs (AMD EPYC)."]}